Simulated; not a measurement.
{"property": "XPS core-level shifts at a defect", "host": "wurtzite AlN", "formula": "AlN", "space_group": "P6_3mc", "defect": "Ge on a site of Al next to Ti on a site of Al", "symbol": "Ge_Al–Ti_Al(-2)", "charge": -2, "series": ["Core-level shifts of Ge in wurtzite AlN", "Core-level shifts of Ti in wurtzite AlN", "Core-level shifts of the host's atoms around a guest on a site of Al next to Ti on a site of Al in wurtzite AlN"], "method": "Every value is calculated by DFT, and not measured, in the plane-wave PAW program VASP 6.6.1. The cell has 160 sites, on a lattice from r²SCAN in our DFT code, with one mean-value k-point, a cutoff of 410 eV, a finer grid for the density than usual and the PAW files Al_GW, Ge_d_GW, N and Ti_sv. The start is the lowest state of this charge in an earlier search of many sites, shapes and spins, in r²SCAN and HSE06. Its relaxation is in the meta-GGA r²SCAN, as a closed shell. That state's bonds, charges and core levels are used to choose at most three atoms, within 5.5 Å of the defect. On that structure, r²SCAN, the screened hybrid HSE06 and the GGA PBEsol give each one's binding energy as the difference of two total energies (ΔSCF), without and with a whole core hole. Its electron leaves the cell, the valence electrons relax, and the atoms and the other core electrons are held. The hole has no spin, and there is no spin–orbit coupling. Such an energy holds a constant of the PAW file, so only its shift is given, from a reference in the same supercell. Our own code aligns each cell with the perfect one by its far atoms' core levels, and takes out the potential of a charged defect's images, as Kumagai and Oba's point charges (Phys. Rev. B 89, 195205) in the crystal's calculated static permittivity. Bader charges are from critic2, with the smooth valence density summed in the whole density's basins, so they can differ from all-electron ones. The warm-ups start from neutral atoms' density, which in a charged cell draws a harmless warning from VASP's mixer (BRMIX).", "definitions": "A positive shift is to a higher binding energy. It's that between two peaks of one sample, with one Fermi level, in the limit of few defects. A defect that moves the Fermi level also moves all the peaks together, which isn't counted. A charged defect's own potential is counted, with no screening by free carriers or by a nearby defect of the other sign. The initial-state part is from the Kohn–Sham core level in the ground state, and the screening part is the rest, which is negative where the electrons screen the hole better than at the reference. The final state is the one that an SCF with a closed shell reached, and there are no satellites, widths or intensities. Few atoms lie beside a dilute defect, so a shift doesn't show that its peak could be seen. A small v is a vacancy.", "lab_check": "This method missed its lab check, whose mark was a mean miss of 25%. On 36 shifts of a host's atom with one or two known bonds changed, r²SCAN's mean miss was 0.63 eV, or 56% of the measured shifts' mean size (59% in HSE06 and 52% in PBEsol). Of the 34 that were measured at 0.3 eV or more, it gave 33 the right sign and 1 almost no shift, but it gave the smaller shift of Si–H in silicon the wrong sign. All are lines of O, C, Si, Ge or As, so no metal's line was checked, and none was measured at a lone defect in a bulk crystal. They are of the same bond at a surface, at an interface or in a film, where its strain, screening and charge differ. Our shift was too large in 13 of the 14 where our defect was charged (mostly O–H), and too small in 15 of the 22 where it was neutral. On 6 shifts between two forms of a guest, mostly in heavily doped or implanted samples, r²SCAN's mean miss was 2.55 eV (89%), with every sign right. Most of that miss is from two shifts in SiO₂ between forms of opposite charge, which it made about 2.5 times too large.", "known_error": "In our tests in r²SCAN, a cell about twice as large moved 35 shifts at 16 charged defects by a mean 0.02 eV (1.5% of their mean size) and at most 0.08, and 12 shifts at 6 neutral ones by a mean 0.04 eV (6%) and at most 0.15, at a deep defect in silicon. A cutoff of 600 eV with harder PAW files for the light elements moved 20 shifts by a mean 0.01 eV (0.7%). Like atoms' core levels in the perfect cells differ by up to 0.04 eV, and mostly by under 0.01, so a shift of under 0.1 eV means little. Searching 61 defects again, with three times the random moves, found a lower state at 7 of their 183 stable charges (4%).", "lines": [{"line": "Ge 2p", "atom": "Ge1", "which": "the defect's own Ge", "neighbours_in_r²SCAN": "3 N at 1.99 to 2.10 Å and 1 Ti at 2.40 Å", "Bader_charge_in_r²SCAN_e": 0.65, "against": "the line of Ge_Al(+1) in the same crystal", "shift_eV": {"r²SCAN": -3.52, "HSE06": -3.41, "PBEsol": -3.36}, "agreement_between_methods": "The three methods agree on the sign. They span 0.16 eV, or 5% of their mean size.", "parts_in_r²SCAN_eV": {"initial_state": -3.02, "screening": -0.5}, "alignment_and_images_included_in_r²SCAN_eV": -1.16, "reference_sites_in_r²SCAN": [{"neighbours": "4 N at 1.87 to 1.88 Å", "Bader_charge_e": 2.03}]}, {"line": "Ti 2p", "atom": "Ti2", "which": "the defect's own Ti", "neighbours_in_r²SCAN": "4 N at 1.89 to 2.33 Å and 1 Ge at 2.40 Å", "Bader_charge_in_r²SCAN_e": 1.59, "against": "the line of Ti_Al(+1) in the same crystal", "shift_eV": {"r²SCAN": -4.56, "HSE06": -5.22, "PBEsol": -4.09}, "agreement_between_methods": "The three methods agree on the sign. They span 1.13 eV, or 24% of their mean size.", "parts_in_r²SCAN_eV": {"initial_state": -3.95, "screening": -0.61}, "alignment_and_images_included_in_r²SCAN_eV": -1.2, "reference_sites_in_r²SCAN": [{"neighbours": "4 N at 1.92 to 1.93 Å", "Bader_charge_e": 2.02}]}, {"line": "N 1s", "atom": "N3", "which": "the N whose bonds the defect changes most, or one of several such, which is on or near a site of its own, 1.9 Å from the nearest part of the defect", "neighbours_in_r²SCAN": "3 Al at 1.79 to 1.98 Å and 1 Ti at 1.89 Å", "Bader_charge_in_r²SCAN_e": -2.16, "against": "the line of N in the perfect crystal", "shift_eV": {"r²SCAN": -2.47, "HSE06": -2.53, "PBEsol": -2.28}, "agreement_between_methods": "The three methods agree on the sign. They span 0.25 eV, or 10% of their mean size.", "parts_in_r²SCAN_eV": {"initial_state": -2.13, "screening": -0.34}, "alignment_and_images_included_in_r²SCAN_eV": -0.74, "reference_sites_in_r²SCAN": [{"neighbours": "4 Al at 1.89 to 1.90 Å", "Bader_charge_e": -2.41}]}], "structure_in_r²SCAN": {"shape": "One Ge lies on a 4-fold site of Al, with 3 N at 1.99 to 2.10 Å and 1 Ti at 2.40 Å. One Ti lies 0.41 Å from a 4-fold site of Al, with 4 N at 1.89 to 2.33 Å and 1 Ge at 2.40 Å. Those two atoms are 2.40 Å apart. Of the host's other atoms, these have drawn together: Al–N from 3.08 to 1.98 Å.", "largest_force_eV_per_Å": 0.03, "triplet_above_the_closed_shell_at_this_structure_and_k_point_eV": 0.6, "nearest_and_most_shifted_atoms": {"columns": "atom, x, y and z (Å from the defect's middle), Bader charge (e), and initial-state shift (eV; Al 2p, Ge 2p, N 1s and Ti 2p) from its own site in the perfect crystal, or for one of the defect's own atoms from its reference", "rows": ["Ge1 0.555 0.320 -1.012 +0.65 -3.02", "Ti2 -0.555 -0.319 1.012 +1.59 -3.95", "N3 0.996 0.578 1.623 -2.16 -2.13", "N4 -0.970 -0.559 -1.932 -2.22 -0.91", "N5 -2.453 0.495 0.705 -2.31 -1.20", "N6 -0.800 -2.376 0.703 -2.31 -1.22", "N7 2.335 -0.437 -1.817 -2.22 -0.72", "N8 0.789 2.246 -1.814 -2.22 -0.74", "N9 -0.822 -0.472 3.325 -2.31 -1.68", "Al10 -0.777 -2.268 -1.166 +2.41 -0.98", "Al11 -2.357 0.462 -1.167 +2.41 -0.98", "Al12 0.795 0.460 3.587 +2.44 -1.06", "Al13 2.429 -0.486 1.481 +2.41 -1.09", "Al14 0.793 2.352 1.481 +2.41 -1.09", "Al15 2.272 -2.191 -1.132 +2.41 -0.64", "Al16 -0.759 3.068 -1.124 +2.41 -0.68", "N17 2.467 -0.539 3.383 -2.41 -1.33", "N18 0.762 2.411 3.383 -2.40 -1.34"]}, "references": {"Ge_Al(+1)": "One Ge lies on a 4-fold site of Al, with 4 N at 1.87 to 1.88 Å.", "Ti_Al(+1)": "One Ti lies on a 4-fold site of Al, with 4 N at 1.92 to 1.93 Å."}, "primitive_cell_Å": ["3.1071 0.0000 0.0000", "-1.5536 2.6908 0.0000", "0.0000 0.0000 4.9789"], "supercell_matrix": [[-4, 0, 0], [1, -2, 2], [2, 5, 0]], "nearest_image_Å": 12.4}, "run_times": ["r²SCAN relaxation in VASP, with core levels and a triplet's single point, 3 runs (160 atoms): 377 to 4,313 s each on 16 vCPUs (AMD EPYC).", "r²SCAN relaxation of the perfect cell in VASP, with core levels (160 atoms): 212 s on 16 vCPUs (AMD EPYC).", "r²SCAN single point in VASP, and its Bader charges in critic2, 4 runs (160 atoms): 247 to 461 s each on 16 vCPUs (AMD EPYC, Intel Xeon).", "r²SCAN single points without a core hole and with each, in VASP, from a semilocal warm-up, 4 runs (160 atoms): 349 to 1,263 s each on 16 vCPUs (AMD EPYC, Intel Xeon).", "HSE06 single point without a core hole, in VASP, from a semilocal warm-up, 4 runs (160 atoms): 533 to 840 s each on 16 vCPUs (AMD EPYC).", "HSE06 single point with a core hole, in VASP, from a semilocal warm-up, 6 runs (160 atoms): 332 to 1,521 s each on 16 vCPUs (AMD EPYC, Intel Xeon).", "PBEsol single points without a core hole and with each, in VASP, from a semilocal warm-up, 4 runs (160 atoms): 110 to 563 s each on 16 vCPUs (AMD EPYC, Intel Xeon).", "PBEsol single point without a core hole, in VASP, from a semilocal warm-up (160 atoms): 184 s on 16 vCPUs (AMD EPYC)."]}